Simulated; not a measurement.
{"formula": "Bi4Ge3O12", "space_group": "I-43d", "property": "point defect", "of": {"defect": "Cl on O's site"}, "method": {"name": "HSE06 supercell at one k-point, with the atoms held where r²SCAN left them after a search in PBEsol, and corrected for its size", "program": "VASP 6.6.1, with our DFT code for the band gap and the permittivities, and pydefect 0.10.1 for the correction", "known_error": "Twenty donors' levels were 0.13 eV from measured ones on average, but the eight deeper than 0.1 eV were 0.3 off and the worst 1.2."}, "notes": ["Charges from +1 to −3 were calculated, in a supercell of 76 atoms whose images lie 10.5 Å apart. There, at one k-point, VASP relaxed 16 defect structures with PBEsol, and then, with r²SCAN, the best at each charge that the defect held. A relaxation stops, often at its first step in the second functional, once it is predicted to gain under 4 meV more in the first or 8 meV in the second, and that gain is counted. One that runs out of steps may have up to 50 meV left. The size correction (after Kumagai and Oba) uses a static permittivity of 15.5.", "A charge more negative than −1 would be unusual for this defect, and isn't counted. Its last electrons may be trapped on the host's atoms beside it.", "In such a compound of Bi, HSE06's gap may be too wide as well as too narrow, and the levels' depths err with it.", "The remaining notes are on the crystal's structure and ground state.", "With spin–orbit coupling a gap in r²SCAN is usually too narrow, so it needn't be nearer the real one than the gap without."], "caution": "Some of these results are doubtful; see the notes after them.", "values": {"host_band_gap_eV": 4.96, "stable_charges": [1, -1], "further_charges_may_be_stable": true, "transition_levels": [{"charges": "+1/-1", "above_valence_band_eV": 2.97, "below_conduction_band_eV": 1.99}]}, "structure": {"cell": {"a": 10.543}, "sites": [["Bi", "16c", 0.0865, 0.0865, 0.0865], ["Ge", "12a", 0.375, 0, 0.25], ["O", "48e", 0.0383, 0.1238, 0.6804]], "relaxed_in": "r²SCAN", "starting_structure": "a measured one from the Crystallography Open Database"}, "ground_state": {"method": "r²SCAN", "program": "our DFT code", "energy_above_hull_meV_per_atom": 0, "magnetic_order": "none"}, "notes_on_the_results": {"notes": ["VASP then ran HSE06 on five of the defect's structures and on the perfect cell, with the atoms held. Those are the states that were stable in r²SCAN or might become so, and the hybrid hasn't tested any other charge. The valence-band top is the perfect cell's highest level, moved by r²SCAN's step from its k-point to the true top, and the gap of 5.0 eV is HSE06's by our DFT code. These values leave out spin–orbit coupling, which narrows the ground state's gap by 0.47 eV.", "The study in r²SCAN has these doubts. At a charge of −3, but for the move of the conduction-band bottom to HSE06's, electrons are bound hardly more deeply than in the perfect crystal, if at all, and may lie on the host. So that charge isn't counted. Whether a charge more negative than −1 is stable isn't known, since that turns on an energy that this method can't give. The hybrid ran only on its structures, so a level beside a charge of −3 isn't settled here either.", "As the Fermi level rises through the gap, the defect's charge seems to go from +1 to −1, then −3. (+1/−1) lies 2.97 eV above the valence-band top and 1.99 eV below the conduction-band bottom. It takes more than one electron at once (negative U), and there the charge 0 lies 0.97 eV higher. (−1/−3) isn't settled, and came out 4.30 eV above the valence-band top and 0.65 eV below the conduction-band bottom. It takes more than one electron at once, but there the charge −2 lies 0.09 eV higher, so near that a negative U isn't shown.", "Counting from the valence-band top, the study from r²SCAN's energies, in the same gap, has (+1/−1) at 2.85 eV; (−1/−3) at 4.25 eV. Not all of that study's levels are settled.", "At a charge of +1, it has 1 Ge at 2.20 Å and 2 Bi at 2.80 to 2.90 Å, where O had 1 Ge at 1.75 Å and 2 Bi at 2.18 to 2.61 Å, and lies 0.5 Å off the site. At a charge of −1, it has 8 O at 2.85 to 3.45 Å, 4 Bi at 2.90 to 3.13 Å and 2 Ge at 3.03 to 3.06 Å, where O had 1 Ge at 1.75 Å, 2 Bi at 2.18 to 2.61 Å and 2 O at 2.80 to 2.93 Å, and lies 2.6 Å off the site. At a charge of −3, it has 4 Bi at 2.84 to 3.09 Å, 7 O at 2.84 to 3.23 Å and 3 Ge at 3.10 to 3.42 Å, where O had 1 Ge at 1.75 Å, 2 Bi at 2.18 to 2.61 Å and 1 O at 2.80 Å, and lies 2.7 Å off the site.", "At a charge of −1 and −3 it has moved so far that it is really an interstitial beside a vacancy. Only the nearest neighbours are listed, so longer bonds may be left out.", "The remaining notes are on the crystal's structure and ground state.", "The ground state's band edges weren't searched for again with spin–orbit coupling, so its gap with that may be too wide.", "Without spin–orbit coupling, a wide gap in r²SCAN of an oxide of Bi is typically within about 10% of the measured edge of absorption."]}, "run_times": {"this_property": ["Our DFT code, HSE06 single point with band energies (38 atoms, 2×2×2 k-mesh, bands at 2 k-points): 2.6 min on 16 vCPUs (Intel Xeon).", "Our DFT code, r²SCAN single point with band energies (38 atoms, 32 k-points, bands at 4 k-points): 48 s on 4 vCPUs (Intel Xeon).", "Our DFT code, r²SCAN DFPT Γ-point phonons, permittivity and Born charges with their ground state (38 atoms, 3×3×3 k-mesh): 12 min on 16 vCPUs (Intel Xeon).", "pydefect, finite-size charge corrections, 21 runs: 2 to 4 s each on 4 vCPUs (Intel Xeon), summing to 50 s.", "Its runs, timed or not, include those on the perfect crystal, and the semilocal search for the defect's structures."]}}